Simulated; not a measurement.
{"material": "amorphous Al₇₂Si₂₈ oxynitride with 40% N", "family": "silicate glasses and oxynitrides", "design": {"base": "Al", "second": "Si", "second_percent": 28, "third": null, "third_percent": 0, "fourth": null, "fourth_percent": 0, "nitrogen": 40}, "nominal_atomic_percent": {"Al": 30.42, "N": 23.1, "O": 34.65, "Si": 11.83}, "method": "One cell of this glass, which learned potentials quenched from the melt and DFT then relaxed. One cell's values scatter about the glass's. Springs kept the hot anions from pairing. So fast a quench leaves more disorder than a real glass has, and the composition may really crystallise or unmix. VASP then calculated the cells in r²SCAN+rVV10 at one k-point, without spin. A learned potential proposes how the ions follow a strain or a field, and directions in which it slides are pinned. That can leave one cell's modulus a fifth too high. The moduli are Voigt's averages, an upper bound. Neighbours are counted within 1.32 times the cation's usual distance to its three nearest anions, and their means are over the cations. The mean bond length averages each kind of bond's median. The formation energy is from the elements' crystals and molecules, with no correction. The electrons' responses are plain r²SCAN's. The spectrum is of independent electrons on a finer mesh, with the empty bands raised by HSE06's shift. Tauc's line is fitted where α is 30,000 to 200,000 per cm, and no gap is given where it ends well below the cells' lowest transitions. The index is at 633 nm, from ε∞ in a finite field, with that spectrum's dispersion.", "check_against_measurements": {"summary": "Against measurements on dense films and bulk glasses of oxides and oxynitrides, this method's mean error, and its root-mean-square error in a change, were: density 1% low and 5% (45 cases); Young's modulus 18% low and 21% (29 cases); index 1% high and 3% (34 cases); dielectric constant κ 3% low and 37% (76 cases); Tauc gap 13% low and 23% (31 cases, and 1 with no value). Over amorphous materials of all sorts, they were 1% high and 2% for 50 bond lengths, and 1% high and 13% for 53 coordination numbers. No formation energy or thermal conductivity was compared.", "properties": {"density": {"bar": "met", "least_change_taken_as_resolved": "12%"}, "Young's modulus": {"bar": "missed, with an error in a change of 21% (23% among films), against a bar of 11% and 64% for predicting no change", "least_change_taken_as_resolved": "26%"}, "refractive index": {"bar": "missed, with an error in a change of 4.1% among films, against a bar of 3.5% and 19% for predicting no change", "least_change_taken_as_resolved": "7%"}, "dielectric constant κ": {"bar": "missed, with an error in a change of 37% (45% among films), against a bar of 15% and 90% for predicting no change", "least_change_taken_as_resolved": "45%"}, "Tauc gap": {"bar": "missed, with an error in a change of 23%, against a bar of 9% and 39% for predicting no change", "least_change_taken_as_resolved": "26%"}, "mean bond length": {"bar": "missed, with an error in a change of 2.7% among films, against a bar of 2% and 22% for predicting no change", "least_change_taken_as_resolved": "4%"}, "mean coordination number": {"bar": "missed, with an error in a change of 13% (15% among films), against a bar of 10% and 69% for predicting no change", "least_change_taken_as_resolved": "17%"}}}, "atoms_in_the_cell": {"Al": 32, "N": 24, "O": 36, "Si": 12}, "density_g_per_cm3": 2.943, "youngs_modulus_gpa": 162.526, "mean_coordination": 4.136, "mean_bond_length_angstrom": 1.797, "formation_energy_ev_per_atom": -2.313, "static_dielectric_constant": 7.666, "refractive_index": 1.802, "tauc_gap_ev": 4.908, "bulk_modulus_gpa": 114.793, "shear_modulus_gpa": 64.289, "electronic_dielectric_constant": 3.173, "hse06_gap_between_levels_at_gamma_ev": 3.911, "failures": [], "structure_from_the_learned_potential": {"cubic_cell_side_angstrom": 10.615, "positions_angstrom": {"Al": [[4.154, 9.959, 3.642], [9.395, 9.535, 1.964], [0.302, 2.072, 6.483], [7.682, 1.076, 3.101], [2.387, 6.306, 2.357], [6.153, 7.921, 8.888], [4.436, 5.842, 8.358], [0.782, 7.475, 0.013], [1.274, 8.7, 2.546], [0.936, 7.043, 7.684], [7.997, 6.012, 5.708], [2.662, 7.221, 5.2], [7.694, 5.796, 2.807], [3.905, 9.978, 6.291], [0.232, 0.701, 9.285], [8.543, 2.46, 8.639], [9.739, 0.189, 4.259], [8.751, 3.646, 4.879], [4.747, 9.908, 0.394], [4.083, 3.683, 10.379], [0.861, 4.609, 6.507], [5.168, 6.722, 0.6], [7.791, 10.22, 9.991], [6.653, 1.895, 0.276], [1.049, 9.822, 6.733], [2.27, 3.388, 1.788], [10.482, 4.965, 1.713], [1.879, 0.803, 4.025], [8.286, 7.215, 0.322], [1.618, 5.165, 9.581], [6.248, 3.56, 6.907], [5.365, 3.271, 2.557]], "N": [[3.495, 0.677, 4.967], [1.49, 4.8, 2.579], [7.336, 2.167, 7.348], [6.783, 6.364, 10.181], [9.398, 0.745, 2.355], [7.072, 7.541, 5.433], [7.504, 9.81, 3.549], [1.632, 0.251, 8.185], [6.454, 7.244, 2.53], [7.889, 8.982, 0.991], [5.991, 3.471, 10.356], [0.56, 0.547, 5.387], [0.332, 5.205, 8.184], [6.19, 4.786, 3.041], [4.547, 3.021, 6.497], [5.018, 7.324, 7.518], [5.189, 9.185, 5.233], [10.5, 8.517, 7.321], [10.286, 3.589, 5.713], [8.464, 1.744, 4.657], [5.128, 9.682, 2.162], [7.581, 8.955, 8.639], [4.414, 6.579, 4.79], [9.56, 7.207, 9.553]], "O": [[2.505, 8.825, 6.119], [0.488, 5.699, 0.242], [4.248, 2.886, 3.825], [8.196, 1.501, 10.09], [4.145, 6.232, 2.075], [2.268, 3.83, 10.56], [1.351, 1.918, 2.602], [9.833, 3.335, 1.707], [3.517, 2.244, 8.901], [9.643, 10.008, 9.454], [1.843, 3.018, 6.825], [8.937, 6.04, 1.583], [5.96, 4.814, 8.137], [6.586, 1.993, 2.086], [5.064, 8.287, 10.316], [7.27, 4.365, 5.74], [3.341, 0.066, 10.379], [8.417, 4.349, 9.192], [0.091, 8.789, 1.073], [4.287, 10.543, 7.856], [4.002, 3.101, 1.433], [2.102, 7.623, 1.241], [7.743, 10.255, 6.1], [1.905, 7.42, 3.675], [6.121, 0.273, 10.437], [10.111, 1.881, 8.11], [3.112, 4.692, 8.144], [2.408, 9.979, 3.085], [8.617, 6.168, 7.298], [1.874, 7.042, 9.189], [1.687, 6.202, 6.246], [4.254, 5.585, 10.123], [0.424, 1.439, 0.216], [10.339, 9.237, 3.501], [8.781, 5.405, 4.172], [6.019, 1.363, 5.079]], "Si": [[7.423, 1.255, 5.96], [6.667, 8.933, 2.276], [10.488, 1.855, 1.662], [9.4, 5.701, 8.608], [6.972, 9.214, 5.077], [4.516, 2.035, 5.128], [3.159, 0.527, 8.856], [5.255, 6.192, 3.315], [6.772, 4.748, 9.617], [3.284, 3.165, 7.547], [5.398, 7.497, 5.864], [9.261, 8.642, 8.511]]}}, "structure_relaxed_by_dft": {"cubic_cell_side_angstrom": 10.603, "positions_angstrom": {"Al": [[4.152, 9.955, 3.647], [9.403, 9.532, 1.931], [0.292, 2.066, 6.47], [7.663, 1.074, 3.103], [2.382, 6.297, 2.35], [6.137, 7.922, 8.88], [4.414, 5.843, 8.354], [0.795, 7.473, 10.601], [1.286, 8.694, 2.528], [0.946, 7.034, 7.658], [7.995, 6.011, 5.704], [2.654, 7.206, 5.184], [7.696, 5.79, 2.802], [3.903, 9.967, 6.303], [0.239, 0.692, 9.268], [8.541, 2.461, 8.633], [9.728, 0.185, 4.24], [8.732, 3.637, 4.882], [4.733, 9.895, 0.406], [4.081, 3.676, 10.371], [0.86, 4.598, 6.495], [5.164, 6.714, 0.606], [7.785, 10.21, 9.972], [6.644, 1.885, 0.276], [1.043, 9.8, 6.718], [2.266, 3.38, 1.786], [10.477, 4.962, 1.706], [1.871, 0.805, 4.023], [8.281, 7.208, 0.325], [1.626, 5.156, 9.564], [6.236, 3.565, 6.901], [5.355, 3.258, 2.563]], "N": [[3.478, 0.677, 4.981], [1.486, 4.788, 2.587], [7.326, 2.173, 7.344], [6.778, 6.364, 10.168], [9.378, 0.746, 2.348], [7.066, 7.537, 5.436], [7.5, 9.802, 3.563], [1.64, 0.229, 8.173], [6.452, 7.233, 2.521], [7.884, 8.973, 0.991], [5.986, 3.46, 10.33], [0.552, 0.536, 5.382], [0.337, 5.193, 8.175], [6.191, 4.776, 3.023], [4.534, 3.031, 6.494], [5.002, 7.324, 7.515], [5.184, 9.182, 5.234], [10.481, 8.494, 7.296], [10.266, 3.583, 5.712], [8.456, 1.737, 4.652], [5.132, 9.676, 2.172], [7.572, 8.94, 8.625], [4.409, 6.573, 4.785], [9.555, 7.199, 9.543]], "O": [[2.508, 8.808, 6.109], [0.504, 5.702, 0.242], [4.229, 2.898, 3.83], [8.188, 1.496, 10.077], [4.141, 6.231, 2.074], [2.263, 3.82, 10.548], [1.34, 1.915, 2.599], [9.818, 3.336, 1.673], [3.504, 2.238, 8.898], [9.633, 9.996, 9.428], [1.835, 3.001, 6.818], [8.936, 6.04, 1.577], [5.942, 4.817, 8.13], [6.571, 1.986, 2.084], [5.056, 8.279, 10.316], [7.249, 4.369, 5.732], [3.33, 0.073, 10.385], [8.408, 4.342, 9.188], [0.11, 8.792, 1.047], [4.304, 10.53, 7.866], [3.999, 3.082, 1.431], [2.113, 7.617, 1.229], [7.727, 10.251, 6.113], [1.894, 7.413, 3.664], [6.114, 0.263, 10.434], [10.103, 1.869, 8.098], [3.097, 4.686, 8.147], [2.413, 9.977, 3.078], [8.598, 6.15, 7.299], [1.883, 7.037, 9.164], [1.681, 6.186, 6.224], [4.252, 5.573, 10.121], [0.43, 1.428, 0.212], [10.335, 9.232, 3.472], [8.77, 5.402, 4.17], [6.003, 1.372, 5.079]], "Si": [[7.412, 1.26, 5.955], [6.668, 8.925, 2.285], [10.466, 1.85, 1.651], [9.397, 5.692, 8.603], [6.965, 9.208, 5.088], [4.496, 2.037, 5.13], [3.158, 0.522, 8.855], [5.254, 6.178, 3.312], [6.759, 4.749, 9.605], [3.271, 3.16, 7.542], [5.39, 7.493, 5.863], [9.249, 8.623, 8.491]]}}, "run_times": ["melt and quench on the learned potential PET-MAD-S 1.6, 6 runs (97 to 104 atoms): 3,228 to 9,277 s each on 4 vCPUs (AMD EPYC, Intel Xeon).", "r²SCAN+rVV10 relaxation in VASP, 6 runs (97 to 104 atoms): 184 to 327 s each on 16 vCPUs (AMD EPYC, Intel Xeon).", "r²SCAN response to a field in VASP, 4 runs (97 to 104 atoms): 368 to 654 s each on 16 vCPUs (AMD EPYC, Intel Xeon).", "r²SCAN+rVV10 force constants in VASP, 4 runs (97 to 104 atoms): 437 to 658 s each on 16 vCPUs (AMD EPYC, Intel Xeon).", "r²SCAN+rVV10 elastic constants in VASP, 6 runs (97 to 104 atoms): 466 to 852 s each on 16 vCPUs (AMD EPYC, Intel Xeon).", "HSE06 levels in VASP, 4 runs (97 to 104 atoms): 67 to 130 s each on 16 vCPUs (AMD EPYC, Intel Xeon).", "r²SCAN optical spectrum in VASP, 4 runs (97 to 104 atoms): 344 to 701 s each on 16 vCPUs (AMD EPYC)."]}